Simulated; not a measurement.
{"formula": "GaTeI", "space_group": "P2_1/c", "property": "electric field gradients and quadrupole couplings", "method": {"name": "r²SCAN+rVV10", "program": "dft", "known_error": "In our tests on 74 crystals, 83 quadrupole couplings of various elements lay typically 10% from the measured ones, and within 25% four times in five, though small ones can be far off."}, "notes": ["The gradients are for atoms at rest. Vzz is the tensor's principal value of largest size. A coupling is the size of eQVzz/h, for the isotope's tabulated quadrupole moment Q (Stone, IAEA, INDC(NDS)-0833, 2021).", "Spin–orbit coupling is left out, which can move the gradients at and beside Te and I. In our tests it moved some heavy elements' by next to nothing, and Bi's in Bi₂Se₃ by over half.", "The remaining notes are on the crystal's structure and ground state.", "The gap in r²SCAN+rVV10 is typically 20 to 30% too narrow, by our tests.", "With spin–orbit coupling a gap in r²SCAN+rVV10 is usually too narrow, so it needn't be nearer the real one than the gap without."], "structure": {"cell": {"a": 8.126, "b": 7.304, "c": 7.956, "beta": 117.01}, "sites": [["Ga", "4e", 0.0437, 0.1967, 0.4042], ["Te", "4e", 0.1656, 0.6442, 0.921], ["I", "4e", 0.3385, 0.1247, 0.1026]], "relaxed_in": "r²SCAN+rVV10", "starting_structure": "a calculated one, made by putting other elements into a structure from the Materials Project or the Crystallography Open Database and relaxing it with the learned potential PET-OMat"}, "values": {"sites": {"Ga": {"Vzz_1e21_V_per_m2": 1.39, "asymmetry": 0.48, "isotope": "69Ga", "quadrupole_coupling_size_MHz": 5.76, "highest_NQR_line_MHz": 2.99}, "Te": {"Vzz_1e21_V_per_m2": -22.0, "asymmetry": 0.34}, "I": {"Vzz_1e21_V_per_m2": 57.1, "asymmetry": 0.09, "Vzz_axis": "towards a neighbouring Ga", "isotope": "127I", "quadrupole_coupling_size_MHz": 950, "highest_NQR_line_MHz": 284}}}, "ground_state": {"method": "r²SCAN+rVV10", "program": "dft", "energy_above_hull_meV_per_atom": 0, "magnetic_order": "none"}, "notes_on_the_results": {"notes": ["Among the atoms of I, Vzz lies along 2 different directions.", "By Löwdin's projections, I's p orbital along the axis of Vzz holds 1.47 electrons, and the two across it 1.88 each on average. These counts move charge from anions to cations, so they compare only between sites with like neighbours, and to about 0.03 electron. In our tests such counts followed large changes of a gradient, but not always those of about 10%."]}, "run_times": {"this_property": ["r²SCAN+rVV10 single point with electric field gradients (12 atoms, 90 k-points): 19 s on 16 vCPUs (Intel Xeon).", "r²SCAN+rVV10 single point (12 atoms, 90 k-points): 25 s on 16 vCPUs (Intel Xeon).", "Together these used 12 vCPU-minutes."]}}